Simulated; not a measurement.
{"formula": "MgAg3Zn4", "space_group": "Immm", "property": "relaxed structure and formation energy", "method": {"name": "r²SCAN", "program": "dft", "known_error": "On alloys and other crystals with few anions or none in our tests, it missed measured formation enthalpies by 0.05 eV per atom and volumes by 1.5% on average. Its competing phases and elements may have used any of our builds. Put on one zero, their energies agreed within 0.13 meV per atom in nine of ten, but about one magnetic run in fifty ended in another state."}, "notes": ["A learned potential took the relaxation's first steps, and DFT finished it. No distortion of lower symmetry was looked for, except any that an order of spins or orbitals brings, so the crystal may be unstable against one.", "The hull is built from a list of measured and predicted phases of these elements, in the same method. Most of those were relaxed by a learned potential and then loosely by DFT, which in a few left the potential's cell as it was.", "In our tests the cohesive energies of 22 transition metals missed by 0.4 eV per atom on average, and a compound carries its elements' errors in proportion.", "The states at the Fermi level are averaged over about 0.1 eV.", "A label such as Ag1 counts that element's sites, in the structure's order.", "The formation energy is relative to hcp Mg, fcc Ag and hcp Zn.", "Our list of phases has no other structure of this formula, so none was compared."], "values": {"formation_energy_eV_per_atom": -0.062, "energy_above_hull_meV_per_atom": 35, "cohesive_energy_eV_per_atom": 2.09, "band_gap_eV": 0.0, "states_at_fermi_level_per_eV_per_atom": 0.25, "unenhanced_sommerfeld_coefficient_mJ_per_K2_per_mol_of_atoms": 0.6, "density_g_per_cm3": 8.03, "volume_Å3_per_atom": 15.75, "magnetic_order": "none", "dimensions_of_bonding": 3, "is_polar": false, "nearest_neighbours_Å": {"Ag–Zn": 2.72, "Zn–Zn": 2.73, "Mg–Ag": 2.8}, "neighbours": {"Mg": "8 Ag (4 at 2.80 and 4 at 2.88 Å) and 4 Zn at 2.92 Å [cuboctahedron]", "Ag1": "4 Mg at 2.80 Å, 4 Zn at 2.89 Å and 4 Ag at 2.91 Å [cuboctahedron]", "Ag2": "8 Zn (2 at 2.72, 2 at 2.76 and 4 at 2.80 Å), 2 Mg at 2.88 Å and 2 Ag at 2.91 Å [cuboctahedron]", "Zn1": "4 Ag (2 at 2.72 and 2 at 2.76 Å) and 8 Zn (2 at 2.73, 2 at 2.74 and 4 at 2.80 Å) [cuboctahedron]", "Zn2": "4 Zn (2 at 2.73 and 2 at 2.74 Å), 6 Ag (4 at 2.80 and 2 at 2.89 Å) and 2 Mg at 2.92 Å [cuboctahedron]"}, "shortest_distances_of_other_pairs_Å": {"Mg–Mg": 3.93}, "lowest_mixture_of_other_formulas": [{"formula": "Ag6Zn7", "space_group": "R-3m", "share_of_atoms": 0.625, "formation_energy_eV_per_atom": -0.052, "structure_is_from": "Alexandria"}, {"formula": "Mg2AgZn3", "space_group": "R-3m", "share_of_atoms": 0.231, "formation_energy_eV_per_atom": -0.176, "structure_is_from": "Alexandria"}, {"formula": "MgAgZn", "space_group": "Imma", "share_of_atoms": 0.144, "formation_energy_eV_per_atom": -0.17, "structure_is_by_analogy": true}], "energy_above_that_mixture_meV_per_atom": 35}, "structure": {"cell": {"a": 3.931, "b": 4.001, "c": 16.019}, "sites": [["Mg", "2a", 0, 0, 0], ["Ag", "2c", 0.5, 0.5, 0], ["Ag", "4j", 0.5, 0, 0.1316], ["Zn", "4i", 0, 0, 0.2494], ["Zn", "4j", 0.5, 0, 0.3674]], "relaxed_in": "r²SCAN", "before_relaxation": {"source": "a calculated one from the Alexandria database", "space_group": "Immm", "cell": {"a": 3.916, "b": 4.045, "c": 16.559}, "sites": [["Mg", "2a", 0, 0, 0], ["Ag", "2c", 0.5, 0.5, 0], ["Ag", "4j", 0.5, 0, 0.131], ["Zn", "4i", 0, 0, 0.2499], ["Zn", "4j", 0.5, 0, 0.3692]]}}, "notes_on_the_results": {"notes": ["The relaxed crystal is itself among the listed phases, one from Alexandria.", "No lower state came from starting with parallel spins."]}, "run_times": {"relaxation_and_ground_state": ["The learned potential PET-MAD, first guess at the structure, which DFT may not use (8 atoms): 12 s on 4 vCPUs (AMD EPYC).", "r²SCAN single point, 5 runs (8 atoms): from 8 s (243 k-points, light settings) to 21 s (720 k-points) on 4 vCPUs (AMD EPYC), summing to 65 s.", "r²SCAN relaxation, 2 runs (8 atoms): 16 s (320 k-points, 9 steps) and 16 s (720 k-points, 7 steps) on 16 vCPUs (AMD EPYC).", "r²SCAN single point with band energies (8 atoms, 392 k-points, bands at 282 k-points): 12 s on 16 vCPUs (AMD EPYC).", "Together these used 17 vCPU-minutes."]}}